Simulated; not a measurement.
{"formula": "CsHgInF6", "space_group": "Imma", "property": "band gap", "method": {"name": "HSE06, without phonons or spin–orbit coupling, but for the values that name the coupling", "program": "dft", "known_error": "In our tests on 31 oxides and halides of Zn, Cd, Ga, In, Ge, Sn or Sb, HSE06's gap was nearly always narrower than the measured one, by 0.55 eV on average."}, "notes": ["The change that spin–orbit coupling makes to the gap is from HSE06 made self-consistent with it."], "structure": {"cell": {"a": 7.642, "b": 8.204, "c": 11.109}, "sites": [["Cs", "4e", 0, 0.25, 0.6362], ["Hg", "4c", 0.25, 0.25, 0.25], ["In", "4a", 0, 0, 0], ["F", "4e", 0, 0.25, 0.3502], ["F", "4e", 0, 0.25, 0.9688], ["F", "16j", 0.1917, 0.0188, 0.1297]], "relaxed_in": "r²SCAN", "starting_structure": "a calculated one from the Alexandria database"}, "values": {"band_gap_eV": 3.96, "gap_type": "direct", "valence_top_at": "Γ", "conduction_bottom_at": "Γ", "least_direct_gap_eV": 3.96, "band_gap_with_spin_orbit_eV": 3.85, "least_direct_gap_with_spin_orbit_eV": 3.85}, "ground_state": {"method": "r²SCAN", "program": "dft", "energy_above_hull_meV_per_atom": 27, "band_gap_eV": 2.69, "band_gap_with_spin_orbit_eV": 2.57, "magnetic_order": "none"}, "run_times": {"this_property": ["HSE06 single point with band energies (18 atoms, 3×3×3 k-mesh, bands at 5 k-points): 22 s on 16 vCPUs (Intel Xeon).", "HSE06 single point (18 atoms, 16 k-points): 13 s on 16 vCPUs (Intel Xeon).", "HSE06+SOC single point (18 atoms, 16 k-points): 2.6 min on 16 vCPUs (Intel Xeon).", "Together these used 51 vCPU-minutes."]}}